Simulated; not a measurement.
{"formula": "SrC2", "space_group": "C2/c", "property": "electric field gradients and quadrupole couplings", "method": {"name": "r²SCAN", "program": "dft", "known_error": "In our tests on 74 crystals, 83 quadrupole couplings of various elements lay typically 10% from the measured ones, and within 25% four times in five, though small ones can be far off."}, "notes": ["The gradients are for atoms at rest. Vzz is the tensor's principal value of largest size. A coupling is the size of eQVzz/h, for the isotope's tabulated quadrupole moment Q (Stone, IAEA, INDC(NDS)-0833, 2021).", "The remaining notes are on the crystal's structure and ground state.", "The gap in r²SCAN is typically 20 to 30% too narrow, by our tests."], "values": {"sites": {"Sr": {"Vzz_1e21_V_per_m2": 2.91, "asymmetry": 0.02, "Vzz_axis": "at 78° to its shortest bond (to C)", "isotope": "87Sr", "quadrupole_coupling_size_MHz": 21.4, "highest_NQR_line_MHz": 3.57}, "C": {"Vzz_1e21_V_per_m2": -6.91, "asymmetry": 0.01}}}, "structure": {"cell": {"a": 7.04, "b": 4.455, "c": 7.717, "beta": 107.29}, "sites": [["Sr", "4e", 0, 0.1796, 0.25], ["C", "8f", 0.2218, 0.3543, 0.9439]], "relaxed_in": "r²SCAN", "starting_structure": "a calculated one from the Materials Project"}, "ground_state": {"method": "r²SCAN", "program": "dft", "energy_above_hull_meV_per_atom": 0, "magnetic_order": "none"}, "run_times": {"this_property": ["r²SCAN single point with electric field gradients (6 atoms, 324 k-points): 11 s on 4 vCPUs (Intel Xeon)."]}}